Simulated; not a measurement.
{"formula": "Cs2LiY(BH4)6", "space_group": "Fm-3", "property": "band gap under pressure", "method": {"name": "r²SCAN, from cells of slightly less and more volume with the shape and atoms relaxed, at 0 K", "program": "dft", "known_error": "In our tests of r²SCAN on nine mostly stiff crystals without moments, the gap's dE/d ln V was on average 1.0 eV from the measured one and its dE/dP 7 meV per GPa, though a soft crystal's error per GPa can be many times that."}, "notes": ["The remaining notes are on the crystal's structure and ground state.", "The gap in r²SCAN is typically 20 to 30% too narrow, by our tests."], "caution": "Some of these results are doubtful; see the notes after them.", "values": {"gap_slope_with_pressure_meV_per_GPa": -46.0, "gap_slope_with_log_volume_eV": 0.91, "least_direct_gap_slope_with_log_volume_eV": 0.91, "hydrostatic_bulk_modulus_GPa": 19.8}, "structure": {"cell": {"a": 11.099}, "sites": [["Cs", "8c", 0.25, 0.25, 0.25], ["Li", "4a", 0, 0, 0], ["Y", "4b", 0.5, 0.5, 0.5], ["B", "24e", 0.2507, 0, 0], ["H", "48h", 0, 0.0911, 0.1909], ["H", "48h", 0, 0.1851, 0.4092]], "relaxed_in": "r²SCAN", "starting_structure": "a calculated one from the Materials Cloud three-dimensional crystals database, as copied in the data set Massive Atomic Diversity"}, "ground_state": {"method": "r²SCAN", "program": "dft", "energy_above_hull_meV_per_atom": 0, "band_gap_eV": 5.44, "magnetic_order": "none"}, "notes_on_the_results": {"notes": ["With 2% less and more volume (steps of 0.02 in ln V), and the shape and atoms relaxed, the pressure changes by +0.42 and −0.38 GPa, which is a bulk modulus of 19.8 GPa.", "The r²SCAN gap changes by −19 meV when squeezed and by +18 meV when stretched, so dE/d ln V is 0.91 eV and dE/dP is −46.0 meV per GPa.", "The gap stays direct, so the least direct gap has nearly the same slope.", "A slope of under 1 eV in the volume is within the method's error, so even its sign is unsure."]}, "run_times": {"this_property": ["r²SCAN relaxation in a fixed cell, 3 runs (34 atoms, 5×5×5 k-mesh): from 9 s (1 step) to 12 s (4 steps) on 16 vCPUs (AMD EPYC), summing to 32 s.", "r²SCAN single point with band energies, 3 runs (34 atoms, 3×3×3 k-mesh, bands at 8 k-points): 6 to 9 s each on 4 vCPUs (AMD EPYC), summing to 21 s.", "Together these used 9.9 vCPU-minutes."]}}